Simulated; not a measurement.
{"formula": "KY(TeO3)2", "space_group": "Pnma", "property": "relaxed structure and ground state", "method": {"name": "LAK", "program": "VASP 6.6.1", "in_general": "The crystal is relaxed with density functional theory in VASP, a plane-wave PAW code, using LAK, a meta-GGA functional, with spin. DFT starts from a learned potential's guess (PET-MAD or PET-OMat) where that lies near the starting structure, and from the starting structure too where the guess goes far. A few collinear magnetic orders are tried wherever a moment survives, and the relaxation keeps the starting symmetry unless such an order lowers it. All this is at 0 K, for perfectly ordered crystals, without zero-point energy, spin–orbit coupling, a Hubbard U or long-range dispersion forces. VASP gives the energies, forces and stresses, and our own optimiser moves the atoms and the cell, with the stress corrected for the finite cutoff."}, "structure": {"cell": {"a": 13.767, "b": 6.028, "c": 8.675}, "sites": [["K", "4c", 0.1242, 0.25, -0.0022], ["Y", "4c", 0.407, 0.25, 0.7894], ["Te", "4c", 0.1996, 0.25, 0.505], ["Te", "4c", 0.4217, 0.25, 0.2223], ["O", "4c", 0.3325, 0.25, 0.5537], ["O", "4c", 0.4768, 0.25, 0.0251], ["O", "8d", 0.0076, 0.5142, 0.8062], ["O", "8d", 0.2036, 0.0102, 0.3684]], "relaxed_in": "LAK", "starting_structure": "a measured one from the Crystallography Open Database", "before_relaxation": {"space_group": "Pnma", "cell": {"a": 13.563, "b": 5.991, "c": 8.56}, "sites": [["K", "4c", 0.1296, 0.25, 0.0043], ["Y", "4c", 0.409, 0.25, 0.7878], ["Te", "4c", 0.197, 0.25, 0.5042], ["Te", "4c", 0.4202, 0.25, 0.2213], ["O", "4c", 0.3311, 0.25, 0.5528], ["O", "4c", 0.4783, 0.25, 0.0248], ["O", "8d", 0.0104, 0.5127, 0.8066], ["O", "8d", 0.2007, 0.0116, 0.3676]]}}, "values": {"volume_Å3_per_atom": 18.0, "density_g_per_cm3": 4.42, "formation_energy_eV_per_atom": -2.104, "band_gap_eV": 3.59, "least_direct_gap_eV": 3.59, "magnetic_order": "none"}, "measured": ["Measured at 298 K: a = 13.563 Å, b = 5.991 Å and c = 8.560 Å (Kim et al., Inorganic Chemistry, 2014; COD 4341954). The relaxed volume is 3.5% larger. In the measured cell, the relaxed fractional coordinates put every atom within 0.10 Å of its measured place."], "notes_on_the_results": {"notes": ["Relaxed KY(TeO₃)₂: space group Pnma, 40 atoms in the primitive cell, 18.00 Å³ per atom, 4.42 g/cm³", "Neighbours: K has 8 O at 2.81 to 3.11 Å [2 more O at 3.69 Å]. Y has 6 O (1 at 2.26, 2 at 2.27 and 3 at 2.29 Å) [YO₆ octahedron, angles 86 to 94°]. Te1 and Te2 have 3 O at 1.87 to 1.88 Å [TeO₃ trigonal pyramid]. O1 and O3 have 1 Te at 1.87 to 1.88 Å, 1 Y at 2.27 to 2.29 Å and 2 K at 2.81 to 3.11 Å. O2 has 1 Te at 1.87 Å and 1 Y at 2.26 Å. O4 has 1 Te at 1.87 Å, 1 Y at 2.29 Å and 1 K at 3.06 Å. The shortest K–Y distance is 3.89 Å.", "Formation energy: −2.104 eV per atom, from bcc K (space group Im-3m), hcp Y (space group P6_3/mmc, ferromagnetic in LAK, unlike the real metal), trigonal Te (space group P3_121) and O₂ molecules.", "Magnetism: no moments survive from a start with parallel spins.", "Band gap (LAK): 3.59 eV, direct, at Γ."]}, "run_times": {"this_calculation": ["The learned potential PET-MAD, first guess at the structure, which DFT may not use (40 atoms): 13 s on 4 vCPUs (AMD EPYC).", "VASP, LAK single point (40 atoms, 8 k-points, spin-polarised, light settings): 22 min on 4 vCPUs (Intel Xeon).", "VASP, LAK single point (40 atoms, 36 k-points): 10 min on 16 vCPUs (AMD EPYC).", "The learned potential PET-OMat, finite-difference Hessian to precondition DFT's relaxation (40 atoms): 11 s on 4 vCPUs (Intel Xeon).", "VASP, LAK relaxation (40 atoms, 8 k-points, 4 steps): 18 min on 16 vCPUs (AMD EPYC).", "VASP, LAK single point with band energies (40 atoms, 12 k-points, bands at 87 k-points): 74 min on 16 vCPUs (AMD EPYC).", "Together these used 29 vCPU-hours."]}}